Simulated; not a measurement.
{"formula": "Sc4Ga2O", "space_group": "P2_1/m", "property": "plasma frequency and Fermi velocity", "method": {"name": "r²SCAN", "program": "The DFT code and BoltzTraP2 26.3.1", "known_error": "In our tests on 28 metals, its plasma frequencies missed the measured ones by 13% in the median and were mostly too high, most of all in the magnets Fe and FeSn, at 1.7 and 2.6 times the measured."}, "notes": ["BoltzTraP2 interpolated the bands from 1636 irreducible k-points. The sums over the Fermi surface are at 300 K, without spin–orbit coupling. The plasma frequency is Drude's, unscreened. All electrons are taken to have one mean free path λ, which isn't calculated. Correlations that make electrons heavier are left out."], "values": {"plasma_frequency_eV": 1.59, "rms_fermi_velocity_1e5_m_per_s": 2.52, "resistivity_times_mean_free_path_1e-16_ohm_m2": 53.1, "lowest_plasma_frequency_eV": 0.98, "highest_plasma_frequency_eV": 2.09, "resistivity_times_mean_free_path_along_best_axis_1e-16_ohm_m2": 35.7, "resistivity_times_mean_free_path_along_worst_axis_1e-16_ohm_m2": 109}, "structure": {"cell": {"a": 5.768, "b": 6.206, "c": 8.051, "beta": 110.08}, "sites": [["Sc", "2e", 0.0697, 0.25, 0.3575], ["Sc", "2e", 0.1202, 0.25, 0.939], ["Sc", "4f", 0.4692, 0.5008, 0.7279], ["Ga", "2e", 0.6921, 0.25, 0.0274], ["Ga", "2e", 0.7925, 0.25, 0.5811], ["O", "2e", 0.2872, 0.25, 0.2042]], "relaxed_in": "r²SCAN", "starting_structure": "a calculated one from the Alexandria database"}, "ground_state": {"method": "r²SCAN", "program": "dft", "energy_above_hull_meV_per_atom": 83, "magnetic_order": "none"}, "notes_on_the_results": {"notes": ["The plasma frequency is 2.09 eV at 3° from c, 1.51 at 3° from the normal to the bc plane and 0.98 along b, with a root mean square of 1.59. On their own k-mesh, these sums have 0.30 states per eV and atom at the Fermi level.", "The resistivity times λ is 35.7 × 10⁻¹⁶ Ω m² at 8° from c, 51.6 at 8° from the normal to the bc plane and 109 along b, with a harmonic mean of 53.1."]}, "run_times": {"this_property": ["r²SCAN single point with band energies, 7 runs (14 atoms, 160 k-points): from 15 s (bands at 84 k-points) to 61 s (bands at 1,636 k-points) on 16 vCPUs (AMD EPYC), summing to 3.5 min.", "BoltzTraP2, band interpolation and Boltzmann transport, 4 runs (14 atoms, 7 bands): from 2 s (84 irreducible k-points) to 8 s (1,636 irreducible k-points) on 4 vCPUs (AMD EPYC), summing to 16 s.", "Together these used 57 vCPU-minutes."]}}